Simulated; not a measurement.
{"formula": "SnSiSe3", "space_group": "P2_1/c", "property": "point defect", "of": {"defect": "Yb on Sn's site"}, "method": {"name": "r²SCAN+rVV10 supercell at one k-point, searched from several starting structures in PBEsol, corrected for its size, and set against HSE06's band edges", "program": "VASP 6.6.1, with our DFT code for the band edges and the permittivity, and pydefect 0.10.1 for the correction", "known_error": "Levels of a 4f shell weren't checked against measurement, but in r²SCAN Eu's lay 1.1 and 2.9 eV nearer the valence band, in two crystals, than an empirical model of spectra puts them; formation energies were 0.5 eV off for Schottky and Frenkel pairs, nearly all in halides, and a like calculation of neutral oxygen vacancies was 0.8 eV off."}, "notes": ["Charges from +4 to −2 were calculated, in a supercell of 60 atoms whose images lie 10.9 Å apart. There, at one mean-value k-point, away from Γ, VASP relaxed 21 defect structures with PBEsol, and then, with r²SCAN+rVV10, the best at each charge that the defect held. A relaxation stops, often at its first step in the second functional, once it is predicted to gain under 4 meV more in the first or 8 meV in the second, and that gain is counted. One that runs out of steps may have up to 50 meV left. The size correction (after Kumagai and Oba) uses a static permittivity of 9 to 29 by axis.", "An electron that might trap itself beside it wasn't sought. Only the nearest neighbours are listed, so longer bonds may be left out.", "The remaining notes are on the crystal's structure and ground state.", "The gap in r²SCAN+rVV10 is typically 20 to 30% too narrow, by our tests."], "caution": "Some of these results are doubtful; see the notes after them.", "structure": {"cell": {"a": 7.502, "b": 10.893, "c": 7.007, "beta": 105.83}, "sites": [["Sn", "4e", 0.1307, 0.0617, 0.2821], ["Si", "4e", 0.3125, 0.7151, 0.4887], ["Se", "4e", 0.0481, 0.6756, 0.9072], ["Se", "4e", 0.23, 0.5156, 0.4224], ["Se", "4e", 0.5102, 0.7237, 0.8065]], "relaxed_in": "r²SCAN+rVV10", "starting_structure": "a calculated one from the Alexandria database"}, "values": {"stable_charges": null, "transition_levels": null, "formation_energy_with_fermi_level_at_valence_band_top_eV": null, "formation_energy_with_fermi_level_in_mid_gap_eV": null}, "ground_state": {"method": "r²SCAN+rVV10", "program": "our DFT code", "energy_above_hull_meV_per_atom": 10, "magnetic_order": "none"}, "notes_on_the_results": {"notes": ["The band edges are HSE06's, by our DFT code, 2.2 eV apart. Aligned by the mean electrostatic potential, HSE06's valence-band top lies 0.17 eV below r²SCAN+rVV10's, and its conduction-band bottom 0.19 eV above r²SCAN+rVV10's, whose gap is 1.84 eV with the supercell's settings. These values leave out spin–orbit coupling, which narrows the ground state's gap by 0.04 eV. Unless it is said below, a deep level stays put while those edges move, so its depth changes by that edge's shift.", "The defect's levels aren't settled, since at a charge of +4, −1 and −2 a run didn't finish or didn't settle.", "The study goes on without counting those runs of the defect, so none of the numbers below is settled. That leaves no calculated state at a charge of +4, −1 and −2, though one there may be stable. It may lie far lower, so any formation energy below may be far too high, and any charge beyond those that were calculated is a guess. As the Fermi level rises through the gap, the defect's charge goes from +1 to 0. (+1/0) lies 1.46 eV above the valence-band top and 0.75 eV below the conduction-band bottom: its hole traps itself on a single Yb (one with 7 Se neighbours). That comes from the closed shell's own orbital, counted from the band edge, which avoids the self-interaction that spreads such a carrier. This level moves with that edge, so HSE06's shift is no part of its depth.", "At a charge of 0, it has 6 Se at 2.87 to 3.43 Å, where Sn had 5 Se at 2.74 to 3.28 Å, and lies 0.4 Å off the site. At a charge of +1 the defect has the trapped hole. 100% of its orbital is on one Yb. The Yb's 7 bonds to Se, of 2.87 to 3.65 Å, change by between −0.06 and +0.06 Å.", "Formation energy, not settled: −0.14 eV with the Fermi level in mid-gap (−1.24 eV at the valence-band top and 0.22 eV at the conduction-band bottom), under the conditions of growth that favour the defect most, with chemical potentials, counted from the elements at 0 K, of −3.84 eV for Yb and −0.20 eV for Sn, in equilibrium with elemental Si, solid SiSe₂ (structure by analogy), solid SnSe from the Materials Project and solid Yb₃Se₄ (structure by analogy). Where the energy is below zero, the defect would form until it had moved the Fermi level. These energies put the crystal 10 meV per atom above its competing phases of other formulas, which is within the functional's error, so it is taken as level with them, which narrows the chemical potentials' range or fixes them.", "At a charge of +1 the defect can capture an electron from the conduction-band bottom, which frees 0.75 eV. Its luminescence isn't settled, since its levels aren't, so these numbers are only for information. The atoms then move, by 2.3 amu^½ Å in mass-weighted distance, and give 0.44 eV to phonons, so the emission peaks at 0.31 eV. Of that relaxation, 0.10 eV is the correction for the cell's size, mostly for the ions' polarisation beyond it. The motion and its forces are only those within the cell. By the forces that set off that motion, the phonons' mean energy is 8 meV, and so the Huang–Rhys factor is 53. That makes the band 0.14 eV wide at half its height in the cold, and 0.36 eV at 300 K. The two states' parabolas cross 0.05 eV up, which is the classical barrier to capture without light. Any error in HSE06's gap passes into these energies.", "At a charge of +4, −1 and −2 at least one starting structure didn't settle, or rearranged the whole cell, and is left out. Where Yb has a partly filled d or f shell, its levels are less sure, since r²SCAN misplaces such a shell. Spin–orbit coupling is left out, though it is strong in the f shell of Yb."]}, "run_times": {"this_property": ["Our DFT code, r²SCAN single point (20 atoms, 20 k-points): 14 s on 4 vCPUs (AMD EPYC).", "Our DFT code, r²SCAN single point (20 atoms, 90 k-points): 15 s on 16 vCPUs (AMD EPYC).", "Our DFT code, r²SCAN single point with band energies, 6 runs (20 atoms): from 10 s (20 k-points, bands at 15 k-points) to 21 s (20 k-points, bands at 62 k-points) on 16 vCPUs, summing to 86 s.", "Our DFT code, r²SCAN single point with band energies (20 atoms, 20 k-points, bands at 4 k-points): 18 s on 4 vCPUs (AMD EPYC).", "Our DFT code, HSE06 single point with band energies (20 atoms, 20 k-points, bands at 4 k-points): 3.2 min on 32 vCPUs (Intel Xeon).", "Our DFT code, r²SCAN DFPT Γ-point phonons, permittivity and Born charges with their ground state (20 atoms, 36 k-points, further k-points of its own for the field's response): 4.3 min on 16 vCPUs (Intel Xeon).", "pydefect, finite-size charge corrections, 22 runs: 2 to 4 s each on 4 vCPUs, summing to 59 s.", "Its runs, timed or not, include those on the perfect crystal, and any on an element, but not those behind its hull of competing phases."]}}